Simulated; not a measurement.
{"formula": "EuWO4", "space_group": "I4_1/a", "property": "the electronic and static permittivities, Born charges and optical vibrations at Γ", "method": {"name": "the dielectric response, starting from the crystal as relaxed in RPBE", "program": "our DFT code", "run_in": "RPBE", "as_run": ["Our DFT code calculated the response to a field and the vibrations at Γ by perturbation theory in RPBE, for the relaxed crystal, in its magnetic order."], "by_quantity": ["birefringence: RPBE, of the electrons alone, at long wavelengths; in size", "refractive index: RPBE, of the electrons alone, at long wavelengths"], "in_general": "Perturbation theory gives the electronic permittivity and, except in most magnets, the Born charges. Where it can't take the ground state's functional, another stands in. Harmonic vibrations give the ions' part. Against measurements, r²SCAN's electronic permittivity was typically 5% off (HSE06's 2%), at worst 31% high or 66% low, and the top frequency 3%. Across 120 crystals, r²SCAN's static permittivity was typically 4% off below 20, and 21% above. Our DFT code gives the electrons' response and force constants. A repeat uses VASP. Our own scripts take slopes where runs give only forces or Berry phases, impose symmetry and sum rules, find the modes, and apply Gonze and Lee's formulas.", "caveats": ["In our tests r²SCAN's ε∞ was 7% above measurement in GaAs, but 29% in Cu₂O, whose band edge has d states."]}, "notes": ["Our DFT code calculated the response to a field and the vibrations at Γ by perturbation theory in RPBE, for the relaxed crystal, in its magnetic order."], "caution": "Some of these results are doubtful; see the notes after them.", "structure": {"origin_choice": 2, "cell": {"a": 5.519, "c": 12.235}, "sites": [["Eu", "4a", 0, 0.25, 0.125], ["W", "4b", 0, 0.25, 0.625], ["O", "16f", 0.136, 0.0109, 0.7057]], "relaxed_in": "RPBE", "starting_structure": "a calculated one from the Open Quantum Materials Database"}, "values": {"electronic_permittivity": 7.72, "static_permittivity": 14.5, "refractive_index": 2.778, "birefringence": 0.164, "lowest_optical_vibration_at_Γ_in_cm⁻¹": 75, "highest_vibration_at_Γ_without_the_longitudinal_shift_in_cm⁻¹": 829, "highest_vibration_at_Γ_with_the_longitudinal_shift_in_cm⁻¹": 829}, "notes_on_the_results": {"notes": ["Electronic permittivity ε∞, with the ions held: 8.02 in the plane of a and b and 7.12 along c, with a mean of 7.72. Well below the gap and above the vibrations, the mean gives a refractive index of 2.778, and the birefringence is 0.164, with the lower index for a field along c. In RPBE, whose gaps are usually too narrow, the least direct gap is only 0.30 eV, so the index and the figures that follow from it may be too large. In our tests r²SCAN's ε∞ was 7% above measurement in GaAs, but 29% in Cu₂O, whose band edge has d states.", "Born charges in e, as means over directions: Eu +2.69, W +4.19, O −1.72 (principal values −3.21, −1.03 and −0.93).", "Static permittivity, with the ions free and the cell held: 15.3 in the plane of a and b and 13.0 along c, with a mean of 14.5. Of the 6.79 that the ions add to the mean, 3.55 comes from the vibration at 97 cm⁻¹ (kinetic energy 62% Eu, 28% W and 10% O), 1.23 from that at 90 cm⁻¹ (61% Eu and 32% W) and 0.64 from that at 746 cm⁻¹ (87% O and 13% W). The polar vibrations' mean frequency, weighted by what each adds and taken over inverse squares, is 110 cm⁻¹.", "Optical vibrations at Γ, without the longitudinal shift, run from 75 to 829 cm⁻¹, and number 33. The lowest one's kinetic energy is 72% W, 15% Eu and 13% O, and the highest one's 100% O. With the field that a long polar wave brings, the polar vibrations reach 791 cm⁻¹ at most, so the highest frequency is still the 829 of one that isn't polar."], "on_the_method": {"caveats": ["In RPBE, whose gaps are usually too narrow, the least direct gap is only 0.30 eV, so the index and the figures that follow from it may be too large."]}}, "run_times": {"this_calculation": ["Our DFT code, RPBE DFPT Γ-point phonons, permittivity and Born charges with their ground state (12 atoms, 200 k-points, 480-point k-mesh for the field's response in a reduced basis, spin-polarised): 4.5 min on 16 vCPUs (AMD EPYC)."]}}